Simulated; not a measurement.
{"formula": "ZnS", "space_group": "P6_3mc", "property": "relaxed structure and ground state", "method": {"name": "vdW-DF2", "program": "VASP 6.6.1", "in_general": "The crystal is relaxed with density functional theory in VASP, a plane-wave PAW code, using vdW-DF2, a nonlocal van der Waals functional, with spin. DFT starts from a learned potential's guess (PET-MAD or PET-OMat) where that lies near the starting structure, and from the starting structure too where the guess goes far. A few collinear magnetic orders are tried wherever a moment survives, and the relaxation keeps the starting symmetry unless such an order lowers it. All this is at 0 K, for perfectly ordered crystals, without zero-point energy, spin–orbit coupling or a Hubbard U. VASP gives the energies, forces and stresses, and our own optimiser moves the atoms and the cell, with the stress corrected for the finite cutoff."}, "values": {"volume_Å3_per_atom": 21.69, "density_g_per_cm3": 3.73, "formation_energy_eV_per_atom": -0.914, "band_gap_eV": 1.57, "least_direct_gap_eV": 1.57, "magnetic_order": "none"}, "structure": {"cell": {"a": 3.935, "c": 6.469}, "sites": [["Zn", "2b", "1/3", "2/3", 0], ["S", "2b", "1/3", "2/3", 0.3738]], "relaxed_in": "vdW-DF2", "starting_structure": "a measured one from the Crystallography Open Database", "before_relaxation": {"space_group": "P6_3mc", "cell": {"a": 3.823, "c": 6.261}, "sites": [["Zn", "2b", "1/3", "2/3", 0], ["S", "2b", "1/3", "2/3", 0.3748]]}}, "measured": ["Measured at an unlisted temperature: a = 3.823 Å and c = 6.261 Å (Kisi and Elcombe, Acta Crystallographica C, 1989; COD 1100044). The relaxed volume is 9.5% larger. In the measured cell, the relaxed fractional coordinates put every atom within 0.01 Å of its measured place."], "notes_on_the_results": {"notes": ["Relaxed ZnS: space group P6_3mc, 4 atoms in the primitive cell, 21.69 Å³ per atom, 3.73 g/cm³", "Neighbours: Zn has 4 S (3 at 2.41 and 1 at 2.42 Å) [ZnS₄ tetrahedron]. S has 4 Zn (3 at 2.41 and 1 at 2.42 Å). The shortest Zn–Zn distance is 3.94 Å.", "Formation energy: −0.914 eV per atom, from hcp Zn (space group P6_3/mmc) and orthorhombic S₈ (space group Fddd).", "Magnetism: no moments survive from a start with parallel spins.", "Band gap (vdW-DF2): 1.57 eV, direct, at Γ."]}, "run_times": {"this_calculation": ["VASP, vdW-DF2 single point, 2 runs (4 atoms): 12 s (75 k-points, spin-polarised, light settings) and 24 s (320 k-points) on 16 vCPUs (AMD EPYC).", "The learned potential PET-OMat, finite-difference Hessian to precondition DFT's relaxation (4 atoms): 9 s on 4 vCPUs (AMD EPYC).", "VASP, vdW-DF2 relaxation (4 atoms, 75 k-points, 3 steps): 35 s on 16 vCPUs (AMD EPYC).", "VASP, vdW-DF2 single point with band energies (4 atoms, 144 k-points, bands at 91 k-points): 31 s on 16 vCPUs (AMD EPYC).", "Together these used 28 vCPU-minutes."]}}